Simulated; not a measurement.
{"property": "formation energy and charge levels of a defect in a 2D semiconductor or insulator", "host": "monolayer WS₂ (2H)", "formula": "WS2", "defect": "Nb on a site of W", "symbol": "Nb_W", "series": ["Atoms on a site of W, in monolayer WS₂, with what is put in changing", "Monolayers with Nb on the site of a cation, with the host changing", "Nb_W in monolayer WS₂, with the biaxial strain changing"], "method": "Plane-wave PAW DFT in our DFT code, on a free-standing monolayer that repeats only in its plane, with no symmetry and no vibrations. r²SCAN+rVV10 made 54 rough relaxations in a cell of 48 sites at one k-point, from different sites, remade bonds, random moves and net spins, and from the lowest neutral shapes among 120 relaxations in the learned potential PET-MAD and in another. r²SCAN+rVV10 relaxed the lowest few at each charge in the main cell of 108 sites at Γ, and HSE06, which has no dispersion here, relaxed the lowest few of those, and each charge's shape at the next. r²SCAN+rVV10 also tried HSE06's lowest. rev-vdW-DF2 relaxed only r²SCAN+rVV10's lowest, or failing that HSE06's. Each of these three functionals has its own lattice, which is held. Forces were brought under 0.025 eV/Å. The charges from −2 to +2 were tried. The screened hybrid is a single point on HSE06's structure. It is r²SCAN with a share of exact exchange that follows the sheet's calculated screening, from 7% at short range to 100% at long range. Spin–orbit coupling is only in the values that name it, which are single points with any moment along the normal. Each listed charge's lowest state in the main cell was tested by our DFT code's search for lower electronic states. A charged cell is corrected to a lone defect by our own form of the dielectric-slab correction (after Komsa and others, Phys. Rev. X 4, 031044), with r²SCAN+rVV10's static polarisabilities and the far atoms' potentials. The large cell has 243 sites.", "lab_check_and_known_error": "This kind missed its lab check for levels, sites and ionisation energies, and passed it for the type of doping. The levels were measured by tunnelling in Mo and W dichalcogenides on substrates, while these sheets are free, and are themselves uncertain by 0.1 to 0.35 eV. With spin–orbit shifts added, HSE06's one-electron levels missed 21 measured depths by 0.30 eV on average (14% of the gap, against a mark of 10%), mostly by being shallower, and ordered 87% of clearly different pairs rightly. Its charge transition levels missed 12 by 0.29 eV (15%), the screened hybrid's by 0.27 (14%), and both ordered only 55% rightly. HSE06 had the measured type of doping in 24 of 26 cases, and the site, shape or spin in 10 of 14, some of them measured on thicker crystals, and two hosts' ionisation energies missed by 3% on average. Before doubtful measurements were set aside those were 25 of 29, 10 of 15 and, for three hosts, 6%. No formation energy was checked against a measurement. In r²SCAN+rVV10, and mostly in Mo and W dichalcogenides, a cell about twice as large moved formation energies and levels by 0.02 eV on average (under 1% of the mean energy or gap), though a shallow carrier's can move by 0.2. In that functional VASP repeated 49 formation energies to 0.02 eV on average (0.7% of their mean size), and 99 levels to under 0.01 eV (0.3% of the gap). In 59 cases from across this kind, a search with three times the starts found an HSE06 state that was over 0.1 eV lower (4% of a typical gap) at 10 of 195 charges, by up to 0.85 eV, though at none in a Mo or W dichalcogenide.", "definitions": "A defect counts as named while its guests stay near their sites and no other atom leaves its own by most of a bond. Other defects of the same atoms, such as swaps, weren't searched in full. Charge transition levels are thermodynamic, between the lowest shapes and spins found at each charge, and include the weakly screened energy of charging a sheet in vacuum. Of the band gaps, only the screened hybrid's and G₀W₀'s have that energy too, so a level just beyond another method's edge (a negative depth) can be inside a free sheet's gap. The screened hybrid's depths can be a few tenths of an eV too large, as its gap is mostly wider than G₀W₀'s and lacks spin–orbit coupling. A substrate or a dielectric would narrow the gap, and make donors and acceptors shallower. A carrier spreads over the cell if its mean weight on the outer half of the atoms is over 60% of that on all. A charge that is only such a carrier isn't counted, and a method that doesn't hold a charge has no value for its levels. A defect that is positive at mid-gap acts as a donor, and one that is negative as an acceptor, while a neutral one may still be a deep trap. There two charges are given where a level lies within 0.1 eV, and a neutral defect's spread carrier counts as given up. The screening length is 2π times the in-plane polarisability. One-electron levels are Kohn–Sham eigenvalues above that method's valence band, aligned by the far atoms with no charge correction. They're among the ten bands on either side of the last filled one, less those that spread over the cell. Without spin or spin–orbit coupling each holds two electrons. HSE06's solid reservoirs have r²SCAN+rVV10's cells, which are scaled to its own minimum unless they hold layers, chains or molecules. In a limit that is rich in one of the host's elements, the monolayer sets the other's, and no further compound is considered. A method in which the monolayer is unstable against its elements has no such limits. Heights count from the bent sheet, and nearest atoms are in Å from the defect's middle, with z along the normal. Moments are Hirshfeld's. A small v is a vacancy.", "notes": ["At the charge +2, HSE06 didn't hold a further hole at the defect.", "At the charge -2, r²SCAN+rVV10 didn't hold a further electron at the defect.", "In the screened hybrid the charge +1 is stable over less than 0.15 eV, which is within the method's error."], "host_values": {"lattice_constants_Å": {"HSE06": [3.159], "r²SCAN+rVV10": [3.17], "rev-vdW-DF2": [3.173]}, "bonds_in_HSE06_Å": {"W–S": [2.4]}, "band_gap_eV": {"HSE06": 2.36, "screened hybrid": 2.93, "r²SCAN+rVV10": 1.97, "rev-vdW-DF2": 1.86, "r²SCAN+rVV10 with spin–orbit coupling": 1.71, "G₀W₀ from r²SCAN, on HSE06's structure": 2.7}, "valence_band_from_the_vacuum_eV": {"HSE06": -6.11, "screened hybrid": -6.43, "r²SCAN+rVV10": -5.95, "rev-vdW-DF2": -5.93, "r²SCAN+rVV10 with spin–orbit coupling": -5.72}, "static_screening_length_in_r²SCAN+rVV10_Å": 37.7, "formation_energy_eV_per_formula_unit": {"HSE06": -2.74, "r²SCAN+rVV10": -2.55, "rev-vdW-DF2": -2.49}}, "formation_energy_when_neutral_eV": {"from bcc Nb and bcc W": {"HSE06": -0.55, "r²SCAN+rVV10": -0.63, "rev-vdW-DF2": -0.48, "r²SCAN+rVV10 in the large cell": -0.64}, "on the two limits": "They are lower bounds, since a guest's own compounds with the host's elements may form first, which can raise them by several eV.", "W-rich, with Nb from bcc Nb": {"HSE06": -0.55, "r²SCAN+rVV10": -0.63, "rev-vdW-DF2": -0.48}, "S-rich, with Nb from bcc Nb": {"HSE06": -3.29, "r²SCAN+rVV10": -3.18, "rev-vdW-DF2": -2.97}}, "charge_with_the_Fermi_level_at_mid_gap": {"HSE06": "-1", "screened hybrid": "-1", "r²SCAN+rVV10": "-1", "rev-vdW-DF2": "-1"}, "charges_stable_within_the_gap": {"HSE06": [0, -1], "screened hybrid": [1, 0, -1]}, "charge_transition_levels": [{"transition": "(+1/0)", "caution": "Some of these results are doubtful; see the notes after them.", "from_the_vacuum_eV": {"HSE06": -6.37, "screened hybrid": -6.36, "r²SCAN+rVV10": -6.23, "r²SCAN+rVV10 in the large cell": -6.24}, "above_the_valence_band_eV": {"HSE06": -0.25, "screened hybrid": 0.07, "r²SCAN+rVV10": -0.28, "r²SCAN+rVV10 in the large cell": -0.29}, "below_the_conduction_band_eV": {"HSE06": 2.61, "screened hybrid": 2.86, "r²SCAN+rVV10": 2.25, "r²SCAN+rVV10 in the large cell": 2.27}, "notes_on_the_results": {"caution": ["The defect overlaps its images, so this value depends on the cell's size. In r²SCAN+rVV10 it moves by -0.14 eV from Γ to the zone's boundary."]}}, {"transition": "(0/-1)", "caution": "Some of these results are doubtful; see the notes after them.", "from_the_vacuum_eV": {"HSE06": -5.5, "screened hybrid": -5.5, "r²SCAN+rVV10": -5.42, "rev-vdW-DF2": -5.45, "r²SCAN+rVV10 with spin–orbit coupling": -5.29, "r²SCAN+rVV10 in the large cell": -5.42}, "above_the_valence_band_eV": {"HSE06": 0.61, "screened hybrid": 0.93, "r²SCAN+rVV10": 0.53, "rev-vdW-DF2": 0.48, "r²SCAN+rVV10 with spin–orbit coupling": 0.43, "r²SCAN+rVV10 in the large cell": 0.54}, "below_the_conduction_band_eV": {"HSE06": 1.75, "screened hybrid": 1.99, "r²SCAN+rVV10": 1.44, "rev-vdW-DF2": 1.38, "r²SCAN+rVV10 with spin–orbit coupling": 1.28, "r²SCAN+rVV10 in the large cell": 1.44}, "notes_on_the_results": {"caution": ["In r²SCAN+rVV10 with spin–orbit coupling a carrier spreads over the cell, unlike in HSE06."]}}], "agreement_of_the_methods": "HSE06, r²SCAN+rVV10 and rev-vdW-DF2 agree on the sign of the formation energy from the elements, and span 0.15 eV, or 24% of the largest. HSE06, screened hybrid, r²SCAN+rVV10 and rev-vdW-DF2 agree on its charge at mid-gap. From the vacuum, the 3 functionals' (+1/0) levels span 0.14 eV, or 6% of HSE06's gap. From the vacuum, the 4 functionals' (0/-1) levels span 0.08 eV, or 3% of HSE06's gap.", "states": [{"charge": 1, "method": "HSE06", "net_spin_μB": 0, "structure": "One Nb lies 0.06 Å sideways from a site of W, with 6 S at 2.41 (×2) and 2.46 (×4) Å and 6 W at 3.12 (×2), 3.17 (×2) and 3.27 (×2) Å.", "Bader_charges_e": ["Nb +1.71"], "one_electron_levels_in_the_gap_eV": {"HSE06": ["0.26: empty, 57% on W, 36% on S, 7% on Nb"]}, "charge_correction_eV": 0.72, "nearest_atoms": ["Nb 0.00 0.00 0.00", "S 1.58 -0.91 1.58", "S 1.58 -0.91 -1.58", "S -0.06 1.90 1.55", "S -1.68 -0.90 1.55", "S -0.06 1.90 -1.56", "S -1.68 -0.90 -1.56", "W 1.52 -2.73 0.00", "W 3.12 0.05 0.00", "W 1.53 2.78 0.00", "W -1.64 -2.71 0.00", "W -1.63 2.83 0.00", "W -3.27 -0.01 0.00"]}, {"charge": 0, "method": "HSE06", "net_spin_μB": 1, "structure": "One Nb lies on a site of W, with 6 S at 2.42 (×2) and 2.45 (×4) Å and 6 W at 3.14 (×2), 3.18 (×2) and 3.24 (×2) Å.", "largest_moments_μB": ["W 0.19", "W 0.19", "Nb 0.16"], "Bader_charges_e": ["Nb +1.70"], "one_electron_levels_in_the_gap_eV": {"HSE06": ["0.43: down, empty, 51% on W, 37% on S, 13% on Nb"], "r²SCAN+rVV10 with spin–orbit coupling": []}, "nearest_atoms": ["Nb 0.00 0.00 0.00", "S 1.59 -0.92 1.58", "S 1.59 -0.92 -1.58", "S -0.04 1.89 1.56", "S -0.04 1.89 -1.56", "S -1.66 -0.91 1.56", "S -1.66 -0.91 -1.56", "W 3.14 0.02 0.00", "W 1.55 -2.73 0.00", "W 1.55 2.77 0.00", "W -1.63 -2.73 0.00", "W -1.62 2.81 0.00", "W -3.24 -0.01 0.00"]}, {"charge": -1, "method": "HSE06", "net_spin_μB": 0, "structure": "One Nb lies on a site of W, with 6 S at 2.44 Å and 6 W at 3.17 Å.", "Bader_charges_e": ["Nb +1.68"], "one_electron_levels_in_the_gap_eV": {"HSE06": ["0.08: filled, 47% on W, 42% on S, 11% on Nb"], "r²SCAN+rVV10 with spin–orbit coupling": []}, "charge_correction_eV": 0.79, "nearest_atoms": ["Nb 0.00 0.00 0.00", "S 0.00 1.86 -1.57", "S -1.61 -0.93 1.57", "S -1.61 -0.93 -1.58", "S 0.00 1.86 1.58", "S 1.61 -0.93 1.58", "S 1.61 -0.93 -1.57", "W 1.58 2.75 0.00", "W -3.17 0.00 0.00", "W -1.58 2.75 0.00", "W 1.59 -2.75 0.00", "W 3.17 0.00 0.00", "W -1.59 -2.75 0.00"]}], "run_times": ["r²SCAN+rVV10 single point in our DFT code (48 atoms): 13 s on 4 vCPUs (AMD EPYC).", "r²SCAN+rVV10 rough relaxations of the search, up to eight in turn, in our DFT code, 14 runs (48 atoms): 35 to 1,836 s each on 4 vCPUs (AMD EPYC, Intel Xeon).", "relaxations with a learned potential, and not DFT (48 atoms): 5 s on one shared H100.", "relaxations with the learned potential PET-MAD, and not DFT (48 atoms): 92 s on 16 vCPUs (Intel Xeon).", "r²SCAN+rVV10 single point in our DFT code, 5 runs (108 atoms): 20 to 50 s each on 16 vCPUs (AMD EPYC).", "r²SCAN+rVV10 relaxation in our DFT code, 6 runs (108 atoms): 29 to 372 s each on 16 vCPUs (AMD EPYC, Intel Xeon).", "HSE06 single point in our DFT code (108 atoms): 15 s on one H200.", "HSE06 relaxation in our DFT code, 3 runs (108 atoms): 11 to 20 s each on one H200.", "HSE06 relaxation in our DFT code (108 atoms): 15 s on one H100.", "HSE06 relaxation in our DFT code (108 atoms): 733 s on 16 vCPUs (Intel Xeon).", "HSE06 search for a lower electronic state in our DFT code, 3 runs (108 atoms): 33 to 102 s each on one H200.", "r²SCAN+rVV10 search for a lower electronic state in our DFT code, 3 runs (108 atoms): 138 to 304 s each on 16 vCPUs (AMD EPYC).", "screened hybrid single point in our DFT code (108 atoms): 20 s on one H200.", "screened hybrid single point with a search for a lower electronic state in our DFT code, 2 runs (108 atoms): 34 to 37 s each on one H200.", "rev-vdW-DF2 single point in our DFT code (108 atoms): 19 s on 16 vCPUs (AMD EPYC).", "rev-vdW-DF2 relaxation with a search for a lower electronic state in our DFT code, 3 runs (108 atoms): 38 to 119 s each on 16 vCPUs (AMD EPYC).", "r²SCAN+rVV10 spin–orbit single point in our DFT code (108 atoms): 9 s on one H200.", "r²SCAN+rVV10 spin–orbit single point with a search for a lower electronic state in our DFT code, 2 runs (108 atoms): 20 to 23 s each on one H200.", "r²SCAN+rVV10 single point in our DFT code (243 atoms): 12 s on one H100.", "r²SCAN+rVV10 relaxation in our DFT code, 2 runs (243 atoms): 15 to 24 s each on one H200.", "screened hybrid single point with a search for a lower electronic state in our DFT code (108 atoms): 88 s on one H100.", "r²SCAN+rVV10 spin–orbit single point with a search for a lower electronic state in our DFT code (108 atoms): 29 s on one H100.", "r²SCAN+rVV10 relaxation in our DFT code (243 atoms): 24 s on one H100."]}